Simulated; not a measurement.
{"formula": "Zr6CoSi2", "space_group": "P-62m", "property": "relaxed structure and formation energy", "method": {"name": "r²SCAN", "program": "dft", "known_error": "On alloys and other crystals with few anions or none in our tests, it missed measured formation enthalpies by 0.05 eV per atom and volumes by 1.5% on average. Its competing phases and elements may have used any of our builds. Put on one zero, their energies agreed within 0.13 meV per atom in nine of ten, but about one magnetic run in fifty ended in another state."}, "notes": ["A learned potential took the relaxation's first steps, and DFT finished it. No distortion of lower symmetry was looked for, except any that an order of spins or orbitals brings, so the crystal may be unstable against one.", "The hull is built from a list of measured and predicted phases of these elements, in the same method. Most of those were relaxed by a learned potential and then loosely by DFT, which in a few left the potential's cell as it was.", "In our tests the cohesive energies of 22 transition metals missed by 0.4 eV per atom on average, and a compound carries its elements' errors in proportion.", "The states at the Fermi level are averaged over about 0.1 eV.", "A label such as Zr1 counts that element's sites, in the structure's order.", "The formation energy is relative to ω-Zr (lower in r²SCAN than its usual form), ferromagnetic fcc Co (lower in r²SCAN than its usual form) and diamond Si.", "Our list of phases has no other structure of this formula, so none was compared.", "r²SCAN puts the magnetic metals Cr, Fe and Co too low in energy beside many of their compounds, so one that has been made can seem unstable, most of all where that element is among its competing phases. In our tests, the formation energies of CoSb, Co₂P, Zr₂Co, HfCo₂, FeGe, FeSi and Cr₃Si lay about 0.1 to 0.2 eV per atom above measured ones, but those of Pt's alloys with Cr or Fe (CrPt₃, FePt, FePt₃ and Fe₃Pt) lay about as far below."], "structure": {"cell": {"a": 7.535, "c": 3.512}, "sites": [["Zr", "3f", 0.413, 0, 0], ["Zr", "3g", 0.7501, 0, 0.5], ["Co", "1a", 0, 0, 0], ["Si", "2d", "1/3", "2/3", 0.5]], "relaxed_in": "r²SCAN", "before_relaxation": {"source": "a calculated one from the Alexandria database", "space_group": "P-62m", "cell": {"a": 7.536, "c": 3.535}, "sites": [["Zr", "3f", 0.4132, 0, 0], ["Zr", "3g", 0.7489, 0, 0.5], ["Co", "1a", 0, 0, 0], ["Si", "2d", "1/3", "2/3", 0.5]]}}, "values": {"formation_energy_eV_per_atom": -0.547, "energy_above_hull_meV_per_atom": 75, "cohesive_energy_eV_per_atom": 5.9, "band_gap_eV": 0.0, "states_at_fermi_level_per_eV_per_atom": 1.18, "unenhanced_sommerfeld_coefficient_mJ_per_K2_per_mol_of_atoms": 2.78, "density_g_per_cm3": 6.37, "volume_Å3_per_atom": 19.19, "magnetic_order": "none", "dimensions_of_bonding": 3, "is_polar": false, "nearest_neighbours_Å": {"Zr–Co": 2.57, "Zr–Si": 2.87}, "neighbours": {"Zr1": "4 Si at 2.87 Å, 8 Zr (2 at 3.09, 4 at 3.23 and 2 at 3.51 Å) and 1 Co at 3.11 Å", "Zr2": "2 Co at 2.57 Å (86° apart), 2 Si at 2.88 Å and 10 Zr at 3.09 to 3.51 Å", "Co": "9 Zr (6 at 2.57 and 3 at 3.11 Å)", "Si": "9 Zr (6 at 2.87 and 3 at 2.88 Å)"}, "shortest_distances_of_other_pairs_Å": {"Co–Co": 3.51, "Si–Si": 3.51}, "lowest_mixture_of_other_formulas": [{"formula": "Zr2Si", "space_group": "I4/mcm", "share_of_atoms": 0.667, "formation_energy_eV_per_atom": -0.827, "structure_is_from": "the Materials Project"}, {"formula": "ZrCo", "space_group": "Pm-3m", "share_of_atoms": 0.222, "formation_energy_eV_per_atom": -0.318, "structure_is_from": "the Materials Project"}, {"formula": "Zr", "share_of_atoms": 0.111}], "energy_above_that_mixture_meV_per_atom": 75}, "notes_on_the_results": {"notes": ["The relaxed crystal is itself among the listed phases, one built by analogy with a form of Zr₆CoSn₂.", "No lower state came from starting with parallel or opposed spins."]}, "run_times": {"relaxation_and_ground_state": ["The learned potential PET-OMat, first guess at the structure, which DFT may not use (9 atoms): 10 s on 4 vCPUs (AMD EPYC).", "r²SCAN single point, 9 runs (9 atoms): from 12 s (297 k-points, light settings) to 40 s (297 k-points, spin-polarised, light settings) on 4 vCPUs (AMD EPYC), summing to 3.2 min.", "r²SCAN single point, 3 runs (18 atoms, spin-polarised, light settings): from 24 s (162 k-points) to 48 s (216 k-points) on 16 vCPUs (AMD EPYC), summing to 1.8 min.", "r²SCAN relaxation (9 atoms, 275 k-points, 7 steps): 31 s on 4 vCPUs (AMD EPYC).", "r²SCAN single point with band energies (9 atoms, 297 k-points, bands at 140 k-points): 14 s on 16 vCPUs (AMD EPYC).", "Together these used 48 vCPU-minutes."]}}